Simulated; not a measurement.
{"formula": "SrB4O7", "space_group": "Pmn2_1", "property": "relaxed structure and formation energy", "method": {"name": "r²SCAN", "program": "dft", "known_error": "On oxides and halides in our tests, it missed measured formation enthalpies by 0.07 eV per atom and volumes by 1% on average. Its competing phases and elements may have used one too. Put on one zero, their energies agreed within 0.13 meV per atom in nine of ten, but about one magnetic run in fifty ended in another state."}, "notes": ["A learned potential took the relaxation's first steps, and DFT finished it. No distortion of lower symmetry was looked for, except any that an order of spins or orbitals brings, so the crystal may be unstable against one.", "The hull is built from a list of measured and predicted phases of these elements, in the same method. Most of those were relaxed by a learned potential and then loosely by DFT, which in a few left the potential's cell as it was.", "A label such as B1 counts that element's sites, in the structure's order.", "The formation energy is relative to fcc Sr (ferromagnetic in r²SCAN, unlike the real metal; the moments lower that metal by about 8 meV per Sr atom), α-rhombohedral B and O₂ molecules.", "Our list of phases has no other structure of this formula, so none was compared.", "The gap in r²SCAN is typically 20 to 30% too narrow, by our tests."], "values": {"formation_energy_eV_per_atom": -2.823, "energy_above_hull_meV_per_atom": 0, "cohesive_energy_eV_per_atom": 6.69, "band_gap_eV": 8.01, "gap_is_direct": false, "least_direct_gap_eV": 8.38, "density_g_per_cm3": 4.01, "volume_Å3_per_atom": 8.38, "magnetic_order": "none", "dimensions_of_bonding": 3, "is_polar": true, "nearest_neighbours_Å": {"B–O": 1.42, "Sr–O": 2.55}, "neighbours": {"Sr": "15 O at 2.55 to 3.22 Å [1 more O at 3.48 Å]", "B1 and B2": "4 O at 1.42 to 1.55 Å", "O1": "2 B at 1.45 Å (129° apart) and 3 Sr (1 at 2.65, 1 at 3.06 and 1 at 3.12 Å)", "O2 and O3": "2 B at 1.42 to 1.45 Å (123 to 129° apart) and 2 Sr at 2.55 to 2.83 Å", "O4": "3 B (1 at 1.53 and 2 at 1.55 Å) and 1 Sr at 3.05 Å"}, "shortest_distances_of_other_pairs_Å": {"Sr–B": 3.14}, "lowest_mixture_of_other_formulas": [{"formula": "Sr4B14O25", "space_group": "Cmc2_1", "share_of_atoms": 0.796, "formation_energy_eV_per_atom": -2.826, "structure_is_from": "the Materials Project"}, {"formula": "SrB8O13", "space_group": "P2_1/c", "share_of_atoms": 0.204, "formation_energy_eV_per_atom": -2.693, "structure_is_from": "the Materials Project"}], "energy_above_that_mixture_meV_per_atom": -24}, "measured": ["Measured at an unlisted temperature: a = 10.724 Å, b = 4.447 Å and c = 4.239 Å (Gaodeng Xuexiao Huaxue Xuebao 22, 154, 2001; COD 1532016). The relaxed volume is 0.5% smaller. In the measured cell, the relaxed fractional coordinates put every atom within 0.01 Å of its measured place.", "Measured: density 4 g/cm³.", "Measured: density 4.01 g/cm³ (orthorhombic, single crystal).", "Measured: formation enthalpy -3332.6 kJ/mol (orthorhombic, 298 K).", "Measured: formation enthalpy -3332.6 kJ/mol, or -2.8783 eV/atom (orthorhombic, 298 K).", "Measured: optical gap 10.33 eV (orthorhombic Pmn21, optical absorption edge).", "Measured: volume 8.42 Å³/atom (diffraction).", "Measured: volume 8.37 Å³/atom (diffraction)."], "structure": {"cell": {"a": 10.719, "b": 4.429, "c": 4.238}, "sites": [["Sr", "2a", 0, 0.2117, 0], ["B", "4b", 0.1217, 0.674, 0.4707], ["B", "4b", 0.249, 0.8218, 0.9954], ["O", "2a", 0, 0.7722, 0.5766], ["O", "4b", 0.1355, 0.7266, 0.1346], ["O", "4b", 0.1414, 0.357, 0.5421], ["O", "4b", 0.2223, 0.868, 0.6383]], "relaxed_in": "r²SCAN", "before_relaxation": {"source": "a measured one from the Crystallography Open Database", "space_group": "Pmn2_1", "cell": {"a": 10.724, "b": 4.447, "c": 4.239}, "sites": [["Sr", "2a", 0, 0.212, 0], ["B", "4b", 0.122, 0.674, 0.469], ["B", "4b", 0.249, 0.821, 0.995], ["O", "2a", 0, 0.774, 0.576], ["O", "4b", 0.135, 0.726, 0.132], ["O", "4b", 0.141, 0.357, 0.541], ["O", "4b", 0.223, 0.868, 0.636]]}}, "notes_on_the_results": {"notes": ["Through its 15 O, Sr shares faces with 4 Sr and 2 B, edges with 12 B, and corners with 6 Sr and 4 B. Through its 4 O, B1 shares edges with 4 Sr, and corners with 1 Sr and 5 B (B–O–B 117 to 129°). Through its 4 O, B2 shares a face with 1 Sr, edges with 2 Sr, and corners with 1 Sr and 6 B (B–O–B 117 to 129°).", "The relaxed crystal is itself among the listed phases, one from the Materials Project, and the Materials Project or the COD lists a sample in its space group.", "No moments survive from a start with parallel spins.", "The band gap is indirect, from a point near k = (0.06, 0.5, 0.42) to Γ. The least direct gap lies at Γ. Here k is in the reciprocal axes of the conventional cell."]}, "run_times": {"relaxation_and_ground_state": ["r²SCAN single point, 2 runs (24 atoms): 26 s (60 k-points, spin-polarised) and 33 s (196 k-points) on 4 vCPUs (Intel Xeon).", "r²SCAN relaxation (24 atoms, 60 k-points, 5 steps): 15 s on 4 vCPUs (Intel Xeon 6975P-C).", "r²SCAN single point with band energies, 3 runs (24 atoms, 60 k-points): from 23 s (bands at 29 k-points) to 26 s (bands at 87 k-points) on 4 vCPUs, summing to 72 s.", "Together these used 9.7 vCPU-minutes."]}}